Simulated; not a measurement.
{"formula": "TaNbV2Ni2", "space_group": "Amm2", "property": "optical response and colour of a metal", "method": {"name": "r²SCAN", "program": "dft", "known_error": "In our tests on 21 metals, its reflectance near 633 nm missed the measured one by 4 percentage points in the median, but by 19 to 28 in copper, TiN and AuAl₂, and in an earlier test by 38 in VN."}, "notes": ["The spectrum is that of independent particles, without local fields or spin–orbit coupling. The free electrons' damping isn't calculated, but taken as 0.1 eV. The transitions between bands are smeared by 0.1 eV, and their lifetimes, which would smooth peaks and dips, are left out.", "A reflectance is a flat surface's at normal incidence, and the colour is that of its mirror reflection in daylight. They and ε are means over polarisations. The film is free-standing and has that mean ε, and the sunlight is AM1.5G. The sphere is far smaller than the wavelength, and a value for a range is a mean over photon energy.", "The lowest plasmon is taken as the first energy at which ε₁ rises through zero with an ε₂ under 2, or under 5 if that zero is sharp. The strongest peak of energy loss can lie far higher. Over 8 eV ε₁ often grazes zero, so the plasmon can be many eV wide, and another zero could have counted. Its energy hasn't been tested against measurement."], "structure": {"cell": {"a": 8.044, "b": 4.88, "c": 8.426}, "sites": [["Ta", "4c", 0.3163, 0, 0], ["Nb", "4c", 0.1955, 0, 0.3344], ["V", "2a", 0, 0, 0.8467], ["V", "2b", 0.5, 0, 0.5192], ["V", "4d", 0, 0.2462, 0.0881], ["Ni", "4c", 0.2556, 0, 0.675], ["Ni", "4e", 0.5, 0.2456, 0.2705]], "relaxed_in": "r²SCAN", "starting_structure": "a calculated one, made by putting other elements into a structure from the Materials Project or the Crystallography Open Database and relaxing it with the learned potential PET-OMat"}, "values": {"unscreened_plasma_energy_of_free_electrons_eV": 2.09, "least_unscreened_plasma_energy_over_polarisations_eV": 1.84, "polarisation_of_plasmon_and_onset": "along b", "lowest_plasmon_eV": 9.79, "interband_onset_eV": null, "reflectance_percent": {"450 nm": 60, "550 nm": 59, "633 nm": 61, "650 nm": 62}, "permittivity_at_633_nm": {"ε1": -2.6, "ε2": 29}, "interband_ε2": {"0.5 eV": 130, "0.75 eV": 78, "1 eV": 60, "1.25 eV": 44, "1.5 eV": 42, "2 eV": 28, "3 eV": 20, "5 eV": 12}, "plasmonic_quality_−ε1/ε2_at_633_nm": 0.09, "colour_CIELAB": {"L*": 82, "a*": 1, "b*": 0, "C*": 1}, "sunlight_absorbed_by_an_opaque_piece_percent": 36, "daylight_through_a_10_nm_film_percent": 15, "width_of_hyperbolic_range_eV": 0.0, "absorption_of_a_small_sphere_in_water_um2_per_um3": {"400 to 700 nm": 11, "700 to 1350 nm": 3.3}, "mean_interband_ε2_from_800_to_2500_nm": 65}, "ground_state": {"method": "r²SCAN", "program": "dft", "energy_above_hull_meV_per_atom": 16, "magnetic_order": "none"}, "notes_on_the_results": {"notes": ["The free electrons' plasma energy is 2.09 eV (1.8 along a, 2.4 along b and 2.0 along c). The plasmon is given for light polarised along b, where the crystal conducts best. With the transitions between bands, the lowest plasmon lies at 9.79 eV, where that polarisation's ε₁ rises through zero and ε₂, with the free electrons' part, is 2.1. With such a loss a zero counts only if its width is under a fifth of its energy, and this one's width is 1.90 eV.", "For light polarised along b, the ε₂ of the transitions between bands is already over 1 at 0.3 eV, the lowest energy that is looked at, so no onset is given. A clear window, in which it stays under 1 just above the plasmon, is looked for only where the plasmon lies under 5 eV.", "At 633 nm, by axis, ε is −5.2 + 29i along a, −3.8 + 28i along b and 1.3 + 30i along c. Depending on the polarisation, it reflects 63% along a, 61% along b and 59% along c, a contrast of 4 points.", "The absorption of a small sphere of it in water has no strong, clear peak between 0.5 and 5 eV, but rises to 43 μm² per μm³ by 5 eV. The sphere's plasmon needs ε₁ near −3.5 and a small ε₂.", "From 1.78 eV to 2.68 eV, ε₁ is negative for one polarisation and positive for another, and that is the widest of several such stretches. But to count as hyperbolic it has to be larger in size than ε₂ in both, and no such range is 0.05 eV wide. Within that stretch it comes nearest at 2.32 eV, where ε is −2.2 + 27i along a, −3.7 + 28i along b and 2.7 + 26i along c."]}, "run_times": {"this_property": ["r²SCAN single point with independent-particle optics (12 atoms, 360 k-points, 180-point k-mesh for the optics, 201 bands, k·p interpolation between the k-points): 3.0 min on 4 vCPUs (AMD EPYC)."]}}